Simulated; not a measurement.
{"formula": "AuInS", "space_group": "P2_1/c", "property": "point defect", "of": {"defect": "Ba on Au's site"}, "method": {"name": "DD-RSH-CAM supercell at one k-point, with the atoms held where r²SCAN left them after a search in PBEsol, and corrected for its size", "program": "VASP 6.6.1, with our DFT code for the band gap and the permittivities, and pydefect 0.10.1 for the correction", "known_error": "Seventeen donors' levels were 0.19 eV from measured ones on average, but the six deeper than 0.1 eV were 0.4 off and the worst 1.7."}, "notes": ["Charges from +1 to −1 were calculated, in a supercell of 48 atoms whose images lie 9.9 Å apart. There, at one mean-value k-point, away from Γ, VASP relaxed twelve defect structures with PBEsol, and then, with r²SCAN, the best at each charge that the defect held. A relaxation stops, often at its first step in the second functional, once it is predicted to gain under 4 meV more in the first or 8 meV in the second, and that gain is counted. One that runs out of steps may have up to 50 meV left. The size correction (after Kumagai and Oba) uses a static permittivity of 12 to 25 by axis.", "VASP then ran DD-RSH-CAM on three of the defect's structures and on the perfect cell, with the atoms held. Those are the states that were stable in r²SCAN or might become so, and the hybrid hasn't tested any other charge. The valence-band top is the perfect cell's highest level, moved by r²SCAN's step from its k-point to the true top, and the gap of 1.3 eV is DD-RSH-CAM's by our DFT code. These values leave out spin–orbit coupling, which hardly changes the ground state's gap. DD-RSH-CAM's share of exact exchange falls from 100% at short range to 8% at long range, which is the inverse of the crystal's electronic permittivity, and is half way between at 0.4 Å. Where a band edge is made of d levels whose shell isn't full, DD-RSH-CAM's gap can be far too wide: by 1 to 3 eV in the monoxides from MnO to NiO (Liu et al., 2020, J. Phys.: Condens. Matter 32, 015502). In our tests it is 0.7 eV too wide in TiO₂, whose shell is empty, and in LiCoO₂, whose cobalt has no moment, it is 6.5 eV where HSE06 gives 4.2.", "Only the nearest neighbours are listed, so longer bonds may be left out.", "The remaining notes are on the crystal's structure and ground state.", "The gap in r²SCAN is typically 20 to 30% too narrow, by our tests."], "caution": "Some of these results are doubtful; see the notes after them.", "values": {"host_band_gap_eV": 1.31, "stable_charges": null, "transition_levels": [{"charges": "+1/0", "above_valence_band_eV": null, "below_conduction_band_eV": null}, {"charges": "0/-1", "above_valence_band_eV": null, "below_conduction_band_eV": null}]}, "structure": {"cell": {"a": 6.608, "b": 6.419, "c": 7.206, "beta": 114.58}, "sites": [["Au", "4e", 0.2342, 0.2417, 0.2561], ["In", "4e", 0.3674, 0.6139, 0.1963], ["S", "4e", 0.1397, 0.6263, 0.8017]], "relaxed_in": "r²SCAN", "starting_structure": "a calculated one from the Alexandria database"}, "ground_state": {"method": "r²SCAN", "program": "our DFT code", "energy_above_hull_meV_per_atom": 42, "magnetic_order": "none"}, "notes_on_the_results": {"notes": ["A carrier is widely spread in the hybrid. In so small a cell its exchange with itself and the size correction then make its level too deep, so that isn't settled.", "As the Fermi level rises through the gap, the defect's charge seems to go from +1 to 0, then −1. (+1/0) isn't settled, and came out 1.22 eV above the valence-band top and 0.08 eV below the conduction-band bottom. (0/−1) isn't settled, and came out 1.31 eV above the valence-band top and 0.00 eV below the conduction-band bottom.", "Counting from the valence-band top, the study from r²SCAN's energies, in HSE06's gap of 1.4 eV, has (+1/0) shallow, about 0.018 eV from the conduction-band bottom by a hydrogen-like model.", "At a charge of +1, it has 4 S at 2.82 to 3.26 Å, 1 Au at 3.11 Å and 1 In at 3.41 Å, where Au had 2 S at 2.49 Å and 2 In at 2.64 Å (of which 1 In is now 3.64 Å away), and lies 1.7 Å off the site, and one Au atom has moved 0.9 Å away from the defect's site. At a charge of 0, with one unpaired electron, it has 4 S at 2.84 to 3.24 Å, 1 Au at 3.13 Å and 2 In at 3.33 to 3.46 Å, where Au had 2 S at 2.49 Å and 2 In at 2.64 Å (of which 1 In is now 3.56 Å away), and lies 1.7 Å off the site, and one Au atom has moved 0.9 Å away from the defect's site. At a charge of −1, it has 4 S at 2.86 to 3.42 Å, 1 Au at 3.16 Å and 1 In at 3.25 Å, where Au had 2 S at 2.49 Å and 2 In at 2.64 Å (of which 1 In is now 3.74 Å away), and lies 1.6 Å off the site.", "At a charge of 0 and −1 a carrier has a wide orbital, which in so small a cell gains up to 0.15 eV too much by exchange with itself, so it may be bound that much less.", "At a charge of −1 the extra electrons spread widely from each of the search's usual starting structures that settled in PBEsol, whose conduction band lies too low. So four distorted starting structures were relaxed again at a k-point where that band lies 0.08 eV higher. The lowest structure that kept those electrons localised gave no such state back at the usual k-point, with its atoms held. A DX centre isn't ruled out."]}, "run_times": {"this_property": ["Our DFT code, r²SCAN DFPT permittivity and Born charges with their ground state (12 atoms, 90 k-points, 7×7×7 k-mesh for the density and further k-points of its own for the field's response): 1.8 min on 16 vCPUs (AMD EPYC).", "Our DFT code, RPA@r²SCAN dielectric matrix at one q-point with its ground state (12 atoms, 4 k-points, 1,160 empty bands, 150 eV screening cutoff): 1.9 min on 16 vCPUs (Intel Xeon).", "Our DFT code, DD-RSH-CAM single point (12 atoms, 64 k-points): 2.3 min on 16 vCPUs (Intel Xeon).", "Our DFT code, DD-RSH-CAM's screened stand-in single point with band energies (12 atoms, 64 k-points, bands at 7 k-points): 4.5 min on 16 vCPUs (Intel Xeon).", "Our DFT code, r²SCAN single point (12 atoms, 36 k-points): 12 s on 4 vCPUs (Intel Xeon).", "Our DFT code, HSE06 single point with band energies (12 atoms, 64 k-points, bands at 7 k-points): 3.3 min on 16 vCPUs (AMD EPYC).", "Our DFT code, r²SCAN single point with band energies (12 atoms, 80 k-points, bands at 4 k-points): 20 s on 4 vCPUs (Intel Xeon).", "Our DFT code, r²SCAN DFPT Γ-point phonons, permittivity and Born charges with their ground state (12 atoms, 90 k-points, 7×7×7 k-mesh for the density and further k-points of its own for the field's response): 2.1 min on 16 vCPUs (AMD EPYC).", "pydefect, finite-size charge corrections, 13 runs: 1 to 3 s each on 4 vCPUs, summing to 27 s.", "Its runs, timed or not, include those on the perfect crystal, and the semilocal search for the defect's structures."]}}